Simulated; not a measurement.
{"formula": "Sr2NF", "space_group": "I4_1/amd", "property": "spin–orbit splittings at the band edges", "method": {"name": "r²SCAN with spin–orbit coupling", "program": "dft", "known_error": "In our tests on 11 semiconductors with no atom heavier than tellurium, r²SCAN's split-off energies were typically 5% under the measured ones (in Carrier and Wei, arXiv:cond-mat/0403409), while its gaps are usually too narrow, and its spin splittings have had only one test against measurement (Sakano et al., arXiv:1205.3005)."}, "notes": ["The bands, and so the gap, were made self-consistent with spin–orbit coupling, with no atom moved.", "The crystal has an inversion, which with time reversal keeps every level twofold, so no band's spins are split.", "Coordinates of k are in the reciprocal axes of the conventional cell.", "The remaining notes are on the crystal's structure and ground state.", "The gap in r²SCAN is typically 20 to 30% too narrow, by our tests."], "structure": {"origin_choice": 2, "cell": {"a": 5.27, "c": 10.903}, "sites": [["Sr", "8e", 0, 0.25, 0.1064], ["N", "4a", 0, 0.75, 0.125], ["F", "4b", 0, 0.25, 0.375]], "relaxed_in": "r²SCAN", "starting_structure": "a calculated one from the Alexandria database"}, "values": {"r²SCAN_gap_without_the_coupling_eV": 1.44, "r²SCAN_gap_with_the_coupling_eV": 1.44, "valence_top_at": "near k = (0, 0, 0.92)", "conduction_bottom_at": "Γ", "valence_spin_splitting_meV": 0, "valence_spin_splitting_coefficient_α_eV_Å": 0, "conduction_spin_splitting_meV": 0, "conduction_spin_splitting_coefficient_α_eV_Å": 0}, "ground_state": {"method": "r²SCAN", "program": "dft", "energy_above_hull_meV_per_atom": 17, "magnetic_order": "none"}, "notes_on_the_results": {"notes": ["Without the coupling, neither edge is a threefold level that lies clear of the other bands, so no split-off energy is given.", "The remaining notes are on the crystal's structure and ground state.", "The crystal lies 17 meV per atom above another structure of this formula, one built by analogy in space group R-3m."]}, "run_times": {"this_property": ["r²SCAN+SOC single point with band energies (8 atoms, 75 k-points, with a search for the band edges over many further k-points): 4 s on 16 vCPUs (AMD EPYC)."]}}